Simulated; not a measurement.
{"formula": "MgZnSe2", "space_group": "Pmn2_1", "property": "spin–orbit splittings at the band edges", "method": {"name": "r²SCAN with spin–orbit coupling", "program": "dft", "known_error": "In our tests on 11 semiconductors with no atom heavier than tellurium, r²SCAN's split-off energies were typically 5% under the measured ones (in Carrier and Wei, arXiv:cond-mat/0403409), while its gaps are usually too narrow, and its spin splittings have had only one test against measurement (Sakano et al., arXiv:1205.3005)."}, "notes": ["The bands, and so the gap, were made self-consistent with spin–orbit coupling, with no atom moved.", "The remaining notes are on the crystal's structure and ground state.", "The gap in r²SCAN+rVV10 is typically 20 to 30% too narrow, by our tests."], "values": {"r²SCAN_gap_without_the_coupling_eV": 2.54, "r²SCAN_gap_with_the_coupling_eV": 2.43, "valence_top_at": "Γ", "conduction_bottom_at": "Γ", "valence_split_off_energy_eV": 0.36, "valence_spin_splitting_meV": 0, "valence_spin_splitting_coefficient_α_eV_Å": 0.06, "conduction_spin_splitting_meV": 0, "conduction_spin_splitting_coefficient_α_eV_Å": "under 0.05"}, "structure": {"cell": {"a": 4.08, "b": 8.203, "c": 5.783}, "sites": [["Mg", "2a", 0, 0.1315, 0], ["Zn", "2a", 0, 0.6188, 0.004], ["Se", "2a", 0, 0.3832, 0.264], ["Se", "2a", 0, 0.8679, 0.2374]], "relaxed_in": "r²SCAN+rVV10", "starting_structure": "a calculated one from the Alexandria database"}, "ground_state": {"method": "r²SCAN+rVV10", "program": "dft", "energy_above_hull_meV_per_atom": 25, "magnetic_order": "none"}, "notes_on_the_results": {"notes": ["Without the coupling, the valence edge at Γ has three levels within 57 meV. With it, the second pair of levels there lies 32 meV lower than the first, and the third 382 meV lower. That fits one threefold level which the crystal field has split, with a split-off energy of 364 meV, though the levels' orbitals weren't examined.", "Without the coupling, the conduction edge isn't a threefold level that lies clear of the other bands, so it gets no split-off energy.", "Spins at the valence edge: the band's two branches lie within 1 meV of each other. Near Γ they part by 2αk, with a linear coefficient α of 0.06 eV Å along [1 0 0] and next to nothing across it. The spins keep mostly to one axis, along [0 1 0]. Their component along it makes up 100% of their squared length, with each direction of k weighted by its splitting squared. By the same measure, Rashba's pattern makes up 46%.", "Spins at the conduction edge: the band's two branches lie within 1 meV of each other. Near Γ they have no splitting that is linear in k, or one with a coefficient under 0.05 eV Å."]}, "run_times": {"this_property": ["r²SCAN single point, 2 runs (8 atoms): 10 s (48 k-points) and 13 s (210 k-points) on 4 vCPUs.", "r²SCAN single point with band energies, 2 runs (8 atoms, 48 k-points): 6 s (bands at 4 k-points) and 13 s (bands at 87 k-points) on 4 vCPUs (AMD EPYC).", "r²SCAN+SOC single point with band energies (8 atoms, 48 k-points, with a search for the band edges over many further k-points): 29 s on 16 vCPUs (AMD EPYC).", "Together these used 11 vCPU-minutes."]}}